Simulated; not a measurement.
{"formula": "Rb4PbCu3F12", "space_group": "Im-3m", "property": "orbital make-up of the electronic states", "method": {"name": "r²SCAN+U (U = 3 eV on Cu), with Löwdin's projections of the states", "program": "our DFT code", "known_error": "In our tests on eleven compounds of Cr to Ni, VASP's U, which acts on other orbitals than our DFT code's, gave the d states 1 to 9 points more of the valence edge, in one made the lowest empty state another band's, and moved the d states' centre up by up to 0.4 eV and the anion's p down by up to 0.6 in the five where those were compared, while another choice of orbitals often changes a share by 10 to 60% of itself."}, "notes": ["Our DFT code projects the states on free atoms' orbitals, made orthogonal by Löwdin's method, and our own script averages over energy, so counts and shares are approximate.", "A shell's centre is the mean energy of the middle 80% of its filled states, over all its element's atoms, and its marks are the means around their 10% and 90% points. Its count includes its share of the bonds, so a formally empty shell has one too.", "What a shell has below the lowest energy that is counted, as in the 2s bands of N, O and F, is left out, so its count can be short.", "Energies are from the valence-band top, and states are counted down to −12 eV, or −17 for Rb 4p and Pb 6s. A shell may have gaps between its marks, so its centre is a mean and needn't be a level. Weight in a distant band can pull a mark far out, and the centre too.", "The U lowers the filled states of the shell that it acts on and raises the empty ones, so these figures depend on its size.", "The shares of the highest filled and the lowest empty state are means over any states that are degenerate with them. Those within 0.3 eV can differ, since a flatter band nearby can outweigh that state.", "The rest of the states lies in shells that aren't named, such as most elements' outer s, or in no orbital, as between the atoms. Most metals' empty p shells aren't projected on, so their neighbours' counts and shares take in part of that weight.", "These states are calculated without spin–orbit coupling, which would split Pb 6p and Rb 4p.", "The remaining notes are on the crystal's structure and ground state.", "In our tests on five chlorides and bromides, the gap in r²SCAN with a U was up to 1.5 eV too narrow. We have tested no fluoride, whose gap may be several eV too narrow.", "r²SCAN+U can choose the wrong magnetic order, or give one to a crystal that really has none.", "Where Cu is beyond divalent, the gap and the moments can be false: r²SCAN with a U gave both to LaCuO₃, whose films are paramagnetic metals (Wang et al., arXiv:2504.07369, 2025)."], "caution": "The crystal's structure or ground state is in some doubt; see the notes after the results.", "values": {"filled_shells": {"Rb 4p": {"electrons_per_atom": 6.0, "centre_eV": -9.02, "lower_mark_eV": -9.3, "upper_mark_eV": -8.7}, "Pb 6s": {"electrons_per_atom": 1.8, "centre_eV": -5.51, "lower_mark_eV": -8.9, "upper_mark_eV": -1.2}, "Pb 6p": {"electrons_per_atom": 0.7, "centre_eV": -5.55, "lower_mark_eV": -8.6, "upper_mark_eV": -2.9}, "Cu 3d": {"electrons_per_atom": 9.1, "centre_eV": -3.6, "lower_mark_eV": -5.5, "upper_mark_eV": -1.5}, "F 2p": {"electrons_per_atom": 5.7, "centre_eV": -3.35, "lower_mark_eV": -5.5, "upper_mark_eV": -1.8}}, "shares_within_0.3_eV_of_the_valence_band_top_percent": {"F 2p": 53, "Cu 3d": 45, "the rest": 1}, "shares_within_0.3_eV_of_the_conduction_band_bottom_percent": {"Cu 3d": 79, "F 2p": 15, "Pb 6p": 2, "the rest": 4}, "shares_of_the_highest_filled_state_percent": {"F 2p": 55, "Cu 3d": 44, "the rest": 1}, "shares_of_the_lowest_empty_state_percent": {"Cu 3d": 81, "F 2p": 11, "Pb 6p": 4, "the rest": 4}}, "structure": {"cell": {"a": 8.519}, "sites": [["Rb", "8c", 0.25, 0.25, 0.25], ["Pb", "2a", 0, 0, 0], ["Cu", "6b", 0, 0.5, 0.5], ["F", "12d", 0.25, 0, 0.5], ["F", "12e", 0.278, 0, 0]], "relaxed_in": "r²SCAN+U (U = 3 eV on Cu)", "starting_structure": "a calculated one from the Alexandria database"}, "ground_state": {"method": "r²SCAN+U", "program": "our DFT code", "energy_above_hull_meV_per_atom": 45, "magnetic_order": "antiferromagnetic"}, "notes_on_the_results": {"notes": ["The highest energy at which Rb 4p holds most of the states is −8.73 eV, and the next band begins 0.05 eV above that.", "The remaining notes are on the crystal's structure and ground state.", "The electrons with a U may settle in several states, and this is the lowest that a search found in this cell."]}, "run_times": {"this_property": ["Our DFT code, r²SCAN+U single point with density of states (40 atoms, 3×3×3 k-mesh, 7×7×7 k-mesh for the density of states, spin-polarised): 29 s on 16 vCPUs (AMD EPYC)."]}}